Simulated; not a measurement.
{"formula": "Ca4SiP4", "space_group": "P-43n", "property": "refractive index and optical absorption", "method": {"name": "r²SCAN by independent particles, moved to HSE06's gap, without excitons, local fields, phonons or spin–orbit coupling", "program": "dft", "known_error": "In our tests on 54 crystals with direct gaps over 1.2 eV, it missed the refractive index measured below the gap by 3% on average, while Abbe numbers were about a quarter too high, and absorption near the edge was often only half the measured."}, "notes": ["The onsets share the error of HSE06's gap. In our tests on 150 semiconductors to which it gave 1 to 4 eV, HSE06 missed the measured gap by 0.3 eV on average, and was up to about 1 eV too narrow in ionic ones.", "The remaining notes are on the crystal's structure and ground state.", "The gap in r²SCAN is typically 20 to 30% too narrow, by our tests."], "caution": "Some of these results are doubtful; see the notes after them.", "values": {"refractive_index_at_long_wavelengths": 2.79, "electronic_permittivity": 7.77, "refractive_index_at_589_nm": 3.28, "abbe_number": null, "onset_of_direct_absorption_at_1_per_μm_eV": 2.15, "onset_above_band_gap_eV": 0.21, "onset_of_direct_absorption_at_10_per_μm_eV": 2.53, "direct_absorption_at_589_nm_per_μm": 0.43, "efficiency_of_an_ideal_solar_cell_0.5_μm_thick_by_direct_absorption_percent": 17.6}, "structure": {"cell": {"a": 11.858}, "sites": [["Ca", "8e", 0.1457, 0.1457, 0.1457], ["Ca", "24i", 0.0956, 0.3548, 0.8663], ["Si", "2a", 0, 0, 0], ["Si", "6c", 0.25, 0.5, 0], ["P", "8e", 0.3905, 0.3905, 0.3905], ["P", "24i", 0.1076, 0.3537, 0.6179]], "relaxed_in": "r²SCAN", "starting_structure": "a calculated one from the Materials Project"}, "ground_state": {"method": "r²SCAN", "program": "dft", "energy_above_hull_meV_per_atom": 0, "magnetic_order": "none"}, "notes_on_the_results": {"notes": ["Every transition is moved up by 0.42 eV, which makes the least direct gap 1.93 eV, as in HSE06. That is also its band gap.", "The transition across r²SCAN's least direct gap, at Γ, is forbidden or nearly so: its Kane energy 2|p|²/m is under 0.01 eV. The first transition at that point whose mean Kane energy is 1 eV or more lies 0.70 eV higher.", "Up to 9 eV, the mean ε₂, smoothed by 0.1 eV, has a peak of 10 at 5.2 eV.", "Light of 589 nm lies above the direct gap, so the index there is the real part of a complex one, which we haven't tested and which can change fast with the wavelength. The index rises by 0.5772 from 656 to 486 nm, for an Abbe number of 4.0, which doesn't count, since the crystal absorbs at or near those wavelengths.", "Sunlight (AM1.5G) offers 16.2 mA/cm² above the band gap of 1.93 eV, of which a film 500 nm thick on a mirror, with no reflection at its front, absorbs 11.7. With only the radiative loss of a perfect absorber with that gap, a film's efficiency would be 17.6%."]}, "run_times": {"this_property": ["HSE06 single point with band energies (72 atoms, 4 k-points, bands at 2 k-points): 79 s on 32 vCPUs (Intel Xeon).", "r²SCAN single point with independent-particle optics (72 atoms, 3×3×3 k-mesh, 722 bands, k·p interpolation between the k-points): 4.4 min on 16 vCPUs (Intel Xeon).", "r²SCAN single point with independent-particle optics (72 atoms, 3×3×3 k-mesh, 1 k-point for the optics, 279 empty bands): 2.0 min on 16 vCPUs (Intel Xeon).", "Together these used 2.4 vCPU-hours."]}}